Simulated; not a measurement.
{"formula": "CaAu6Si2", "space_group": "P4/mmm", "property": "optical response and colour of a metal", "method": {"name": "r²SCAN", "program": "dft", "known_error": "In our tests on 21 metals, its reflectance near 633 nm missed the measured one by 4 percentage points in the median, but by 19 to 28 in copper, TiN and AuAl₂, and in an earlier test by 38 in VN."}, "notes": ["The spectrum is that of independent particles, without local fields or spin–orbit coupling. The free electrons' damping isn't calculated, but taken as 0.1 eV. The transitions between bands are smeared by 0.1 eV, and their lifetimes, which would smooth peaks and dips, are left out.", "A reflectance is a flat surface's at normal incidence, and the colour is that of its mirror reflection in daylight. They and ε are means over polarisations. The film is free-standing and has that mean ε, and the sunlight is AM1.5G. The sphere is far smaller than the wavelength, and a value for a range is a mean over photon energy.", "r²SCAN puts the filled d bands of Au too high, so any transitions from them begin too low, in a true metal by some tenths of an eV.", "The lowest plasmon is taken as the first energy at which ε₁ rises through zero with an ε₂ under 2, or under 5 if that zero is sharp. The strongest peak of energy loss can lie far higher. Over 8 eV ε₁ often grazes zero, so the plasmon can be many eV wide, and another zero could have counted. Its energy hasn't been tested against measurement."], "values": {"unscreened_plasma_energy_of_free_electrons_eV": 5.56, "least_unscreened_plasma_energy_over_polarisations_eV": 4.45, "polarisation_of_plasmon_and_onset": "across c", "lowest_plasmon_eV": 11.78, "interband_onset_eV": null, "reflectance_percent": {"450 nm": 51, "550 nm": 57, "633 nm": 63, "650 nm": 64}, "permittivity_at_633_nm": {"ε1": -9.1, "ε2": 19}, "interband_ε2": {"0.5 eV": 48, "0.75 eV": 31, "1 eV": 25, "1.25 eV": 28, "1.5 eV": 29, "2 eV": 17, "3 eV": 13, "5 eV": 5.6}, "plasmonic_quality_−ε1/ε2_at_633_nm": 0.49, "colour_CIELAB": {"L*": 81, "a*": 2, "b*": 6, "C*": 7}, "sunlight_absorbed_by_an_opaque_piece_percent": 36, "daylight_through_a_10_nm_film_percent": 28, "width_of_hyperbolic_range_eV": 0.0, "absorption_of_a_small_sphere_in_water_um2_per_um3": {"400 to 700 nm": 19, "700 to 1350 nm": 4.9}, "mean_interband_ε2_from_800_to_2500_nm": 30}, "structure": {"cell": {"a": 4.417, "c": 8.469}, "sites": [["Ca", "1a", 0, 0, 0], ["Au", "1b", 0, 0, 0.5], ["Au", "1d", 0.5, 0.5, 0.5], ["Au", "4i", 0, 0.5, 0.272], ["Si", "2h", 0.5, 0.5, 0.1397]], "relaxed_in": "r²SCAN", "starting_structure": "a calculated one from the Alexandria database"}, "ground_state": {"method": "r²SCAN", "program": "dft", "energy_above_hull_meV_per_atom": 2, "magnetic_order": "none"}, "notes_on_the_results": {"notes": ["The free electrons' plasma energy is 5.56 eV (6.0 across c and 4.5 along c). The plasmon is given for light polarised across c, where the crystal conducts best. That polarisation's ε₁ first rises through zero at 8.02 eV, but with an ε₂ of 3.6 that is too damped to count as a plasmon. With such a loss a zero counts only if its width is under a fifth of its energy, and this one's width is more than that energy. The lowest zero that is sharp, or has little loss, is the plasmon at 11.78 eV.", "For light polarised across c, the ε₂ of the transitions between bands is already over 1 at 0.3 eV, the lowest energy that is looked at, so no onset is given. A clear window, in which it stays under 1 just above the plasmon, is looked for only where the plasmon lies under 5 eV.", "At 633 nm, depending on the polarisation, it reflects 61% across c and 67% along c, a contrast of 6 points.", "The absorption of a small sphere of it in water has no strong, clear peak between 0.5 and 5 eV, but rises to 84 μm² per μm³ by 5 eV. The sphere's plasmon needs ε₁ near −3.5 and a small ε₂.", "From 6.17 eV to 7.80 eV, ε₁ is negative for one polarisation and positive for another, and that is the widest of several such stretches. But to count as hyperbolic it has to be larger in size than ε₂ in both, and no such range is 0.05 eV wide. Within that stretch it comes nearest at 6.33 eV, where ε is −0.38 + 4.1i across c and 0.35 + 3.8i along c."]}, "run_times": {"this_property": ["r²SCAN single point with independent-particle optics (9 atoms, 384 k-points, 54 empty bands, k·p interpolation between the k-points): 17 min on 4 vCPUs (AMD EPYC)."]}}